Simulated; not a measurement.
{"formula": "CsSH", "space_group": "I4/m", "property": "Seebeck coefficient against doping and temperature", "of": {"carriers": "electrons"}, "method": {"name": "Boltzmann equation at a constant relaxation time, on r²SCAN's bands with spin–orbit coupling and without rVV10", "program": "Our DFT code and BoltzTraP2 26.3.1", "known_error": "In our only tests with gaps over 1 eV in r²SCAN, on three oxides and TiCoSb, whose gaps reach 2.2 eV, it fell short of all 14 measured coefficients, typically by a third."}, "notes": ["BoltzTraP2 interpolated the bands from 102 k-points that symmetry leaves distinct, and misses further points near the edges by about 1 meV.", "Each mass is that of one parabolic band with as many electrons and the same conductivity or Seebeck coefficient.", "The values without an axis are for grains of all orientations side by side.", "While one sign of carrier conducts, the coefficient depends on how the relaxation time changes with energy, and not on its length. The second set of values has scattering in proportion to the density of states, which in doped crystals missed measurements by more, nearly always falling short, and sometimes had the wrong sign.", "Doping only moves the Fermi level in the static crystal's bands, which is crude at 10²¹ per cm³. Phonon drag and polarons are left out, and whether the crystal can be so doped or so heated isn't calculated.", "The remaining notes are on the crystal's structure and ground state.", "The gap in r²SCAN+rVV10 is typically 20 to 30% too narrow, by our tests."], "caution": "The crystal's structure or ground state is in some doubt; see the notes after the results.", "values": {"net_doping_per_cm3": [1e+18, 1e+19, 1e+20, 1e+21], "seebeck_coefficient_microvolt_per_K": {"300 K": [-446, -252, -93, -34], "600 K": [-544, -348, -170, -66], "900 K": [-611, -414, -228, -94]}, "seebeck_coefficient_with_scattering_by_density_of_states_microvolt_per_K": {"300 K": [-395, -206, -59, -20], "600 K": [-485, -289, -113, -40], "900 K": [-540, -343, -159, -56]}, "seebeck_coefficient_by_axis_microvolt_per_K": {"a": {"300 K": [-444, -251, -91, -32], "600 K": [-540, -344, -165, -63], "900 K": [-605, -408, -222, -90]}, "c": {"300 K": [-456, -263, -104, -40], "600 K": [-567, -370, -194, -76], "900 K": [-641, -444, -257, -105]}}, "conductivity_over_relaxation_time_1e18_per_ohm_m_s": {"300 K": [0.046, 0.46, 4.3, 41], "600 K": [0.044, 0.44, 4.3, 41], "900 K": [0.043, 0.43, 4.2, 41]}, "conductivity_over_relaxation_time_by_axis_1e18_per_ohm_m_s": {"a": {"300 K": [0.06, 0.6, 5.6, 48], "600 K": [0.056, 0.56, 5.4, 48], "900 K": [0.054, 0.53, 5.2, 47]}, "c": {"300 K": [0.017, 0.18, 1.9, 28], "600 K": [0.019, 0.19, 2.0, 28], "900 K": [0.021, 0.21, 2.2, 28]}}, "fermi_level_above_the_conduction_band_bottom_eV": {"300 K": [-0.07, 0.0, 0.1, 0.41], "600 K": [-0.19, -0.07, 0.08, 0.4], "900 K": [-0.34, -0.16, 0.04, 0.39]}, "conductivity_mass_in_electron_masses": {"300 K": [0.61, 0.62, 0.65, 0.69], "600 K": [0.64, 0.64, 0.66, 0.69], "900 K": [0.66, 0.66, 0.67, 0.69]}, "seebeck_mass_in_electron_masses": {"300 K": [0.69, 0.69, 0.71, 1.1], "600 K": [0.74, 0.74, 0.79, 1.1], "900 K": [0.83, 0.83, 0.88, 1.1]}, "highest_power_factor_over_relaxation_time_1e10_W_per_m_K2_s": {"300 K": 4.8, "600 K": 18, "900 K": 36}, "doping_at_that_power_factor_per_cm3": {"300 K": 6e+20, "600 K": 9e+20, "900 K": 1e+21}, "seebeck_coefficient_at_that_power_factor_microvolt_per_K": {"300 K": -43, "600 K": -71, "900 K": -94}, "with_a_coefficient_of_at_least_100_microvolt_per_K": {"highest_power_factor_over_relaxation_time_1e10_W_per_m_K2_s": {"300 K": 3.9, "600 K": 16, "900 K": 36}, "doping_at_that_power_factor_per_cm3": {"300 K": 5e+19, "600 K": 4e+20, "900 K": 9e+20}, "seebeck_coefficient_at_that_power_factor_microvolt_per_K": {"300 K": -130, "600 K": -101, "900 K": -101}}, "gap_of_these_bands_eV": 3.85}, "structure": {"cell": {"a": 8.164, "c": 9.072}, "sites": [["Cs", "4d", 0, 0.5, 0.25], ["Cs", "4e", 0, 0, 0.2317], ["H", "8h", 0.2592, 0.418, 0], ["S", "8h", 0.2519, 0.7415, 0]], "relaxed_in": "r²SCAN+rVV10", "starting_structure": "a calculated one from the Materials Project"}, "ground_state": {"method": "r²SCAN+rVV10", "program": "our DFT code", "energy_above_hull_meV_per_atom": 0, "magnetic_order": "none"}, "notes_on_the_results": {"notes": ["The bands have a gap of 3.85 eV, against a gap of 3.85 eV without spin–orbit coupling.", "Within 0.3 eV of their bottom, the conduction bands have minima at Γ (one valley) and at Γ (one valley, 0.22 eV higher).", "The highest power factor is sought among the dopings of 10¹⁷ to 10²¹ per cm³ that give the coefficient the carriers' own sign, and leave the Fermi level within 0.5 eV of the gap. At 900 K it is still rising at one of those limits. At 300, 600 and 900 K its coefficient is under 100 μV/K in size, so the carriers' own conduction of heat would leave a poor thermoelectric.", "The remaining notes are on the crystal's structure and ground state.", "Only estimates put some other structures of this formula higher, so one may still be lower. They rest partly on a stored DFT result in VASP's r²SCAN, shifted by a fit to the scale of our DFT code's r²SCAN+rVV10, and partly on a structure that a learned potential relaxed, and DFT didn't."]}, "run_times": {"this_property": ["Our DFT code, r²SCAN single point, 2 runs (12 atoms): 5 s (3×3×3 k-mesh) and 11 s (5×5×5 k-mesh) on 4 vCPUs (AMD EPYC).", "Our DFT code, r²SCAN single point with band energies, 2 runs (12 atoms, 3×3×3 k-mesh): 5 s (bands at 3 k-points) and 9 s (bands at 44 k-points) on 4 vCPUs (AMD EPYC).", "Our DFT code, r²SCAN+SOC single point with band energies, 3 runs (12 atoms, 3×3×3 k-mesh): from 10 s (bands at 21 k-points) to 19 s (bands at 43 k-points) on 16 vCPUs (AMD EPYC), summing to 46 s.", "BoltzTraP2, band interpolation and Boltzmann transport (12 atoms, 17 bands, 102 irreducible k-points): 5 s on 4 vCPUs (AMD EPYC).", "BoltzTraP2, band interpolation and search for valleys (12 atoms, 17 bands, 102 irreducible k-points): 2 s on 4 vCPUs (AMD EPYC).", "Together these used 15 vCPU-minutes."]}}